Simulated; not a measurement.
{"formula": "HfTiRh", "space_group": "I4mm", "property": "optical response and colour of a metal", "method": {"name": "r²SCAN", "program": "dft", "known_error": "In our tests on 21 metals, its reflectance near 633 nm missed the measured one by 4 percentage points in the median, but by 19 to 28 in copper, TiN and AuAl₂, and in an earlier test by 38 in VN."}, "notes": ["The spectrum is that of independent particles, without local fields or spin–orbit coupling. The free electrons' damping isn't calculated, but taken as 0.1 eV. The transitions between bands are smeared by 0.1 eV, and their lifetimes, which would smooth peaks and dips, are left out.", "A reflectance is a flat surface's at normal incidence, and the colour is that of its mirror reflection in daylight. They and ε are means over polarisations. The film is free-standing and has that mean ε, and the sunlight is AM1.5G. The sphere is far smaller than the wavelength, and a value for a range is a mean over photon energy.", "The lowest plasmon is taken as the first energy at which ε₁ rises through zero with an ε₂ under 2, or under 5 if that zero is sharp. The strongest peak of energy loss can lie far higher. Over 8 eV ε₁ often grazes zero, so the plasmon can be many eV wide, and another zero could have counted. Its energy hasn't been tested against measurement."], "structure": {"cell": {"a": 3.15, "c": 10.22}, "sites": [["Hf", "2a", 0, 0, 0], ["Ti", "2a", 0, 0, 0.3167], ["Rh", "2a", 0, 0, 0.6664]], "relaxed_in": "r²SCAN", "starting_structure": "a calculated one from the Open Quantum Materials Database"}, "values": {"unscreened_plasma_energy_of_free_electrons_eV": 3.96, "least_unscreened_plasma_energy_over_polarisations_eV": 3.41, "polarisation_of_plasmon_and_onset": "across c", "lowest_plasmon_eV": 9.68, "interband_onset_eV": null, "reflectance_percent": {"450 nm": 55, "550 nm": 63, "633 nm": 58, "650 nm": 58}, "permittivity_at_633_nm": {"ε1": 4.5, "ε2": 30}, "interband_ε2": {"0.5 eV": 84, "0.75 eV": 49, "1 eV": 31, "1.25 eV": 27, "1.5 eV": 28, "2 eV": 30, "3 eV": 14, "5 eV": 9.8}, "colour_CIELAB": {"L*": 82, "a*": -4, "b*": 6, "C*": 7}, "sunlight_absorbed_by_an_opaque_piece_percent": 41, "daylight_through_a_10_nm_film_percent": 15, "width_of_hyperbolic_range_eV": 0.0, "absorption_of_a_small_sphere_in_water_um2_per_um3": {"400 to 700 nm": 13, "700 to 1350 nm": 4.5}, "mean_interband_ε2_from_800_to_2500_nm": 41}, "ground_state": {"method": "r²SCAN", "program": "dft", "energy_above_hull_meV_per_atom": 28, "magnetic_order": "none"}, "notes_on_the_results": {"notes": ["The free electrons' plasma energy is 3.96 eV (4.2 across c and 3.4 along c). The plasmon is given for light polarised across c, where the crystal conducts best. That polarisation's ε₁ first rises through zero at 1.18 eV, but with an ε₂ of 29 that is too damped to count as a plasmon. The lowest zero that is sharp, or has little loss, is the plasmon at 9.68 eV.", "Up to 8 eV, the mean ε₂ of the transitions between bands has local peaks of 86 at 0.5 eV and 18 at 3.9 eV. For light polarised across c, the ε₂ of the transitions between bands is already over 1 at 0.3 eV, the lowest energy that is looked at, so no onset is given. A clear window, in which it stays under 1 just above the plasmon, is looked for only where the plasmon lies under 5 eV.", "Between 0.5 and 5 eV, a small sphere of it in water absorbs with its most prominent peak at 3.40 eV, where its cross-section for each volume is 26 μm² per μm³ and ε is 0.01 + 13i for the polarisation that absorbs most. By 5 eV that cross-section has risen further, to 52. The sphere's plasmon needs ε₁ near −3.5 and a small ε₂.", "From 0.67 eV to 1.18 eV, ε₁ is negative for one polarisation and positive for another, and that is the widest of several such stretches. But to count as hyperbolic it has to be larger in size than ε₂ in both, and no such range is 0.05 eV wide. Within that stretch it comes nearest at 1.08 eV, where ε is −3.8 + 30i across c and 3.8 + 29i along c."]}, "run_times": {"this_property": ["r²SCAN single point with independent-particle optics (3 atoms, 1,125 k-points, 59 bands, k·p interpolation between the k-points): 58 s on 4 vCPUs (Intel Xeon)."]}}